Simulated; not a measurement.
{"formula": "Ba5Sn3", "space_group": "I4/mcm", "property": "surface energy and work function", "of": {"face": "(1 1 2)", "termination": "half a plane of Ba, with Ba at 0.74 Å beneath it as cut"}, "method": {"name": "r²SCAN on a slab", "program": "dft", "known_error": "In our r²SCAN tests, work functions were 0.2 eV too low on average and up to 0.7 (37 faces of 16 crystals), and five elements' mean surface energies within 21% of measurement; compounds' are untested."}, "notes": ["The surface stress is rough: in our test on one face of a metal, it went from 0.8 to 1.9 N/m with the mesh and the thickness.", "The cut leaves half of one plane on each side, and a face that ends in a whole plane can have very different values.", "The cut breaks 11.6 Ba–Sn (3.58 to 4.29 Å) and 8.7 Ba–Ba (4.12 to 4.63 Å) bonds per nm², for the two new faces together.", "The slab is bare and stoichiometric. A learned potential (PET-OMat) chose its cut and starting positions, from which r²SCAN relaxed it. A reconstruction may have been missed, and no other thickness was tried.", "The values leave out spin–orbit coupling."], "values": {"surface_energy_J_per_m2": 0.45, "work_function_eV": 1.91, "tensile_surface_stress_averaged_over_directions_N_per_m": 0.6, "outer_atoms_move_out_from_slab_middle_A": {"Ba": -0.44}}, "structure": {"cell": {"a": 9.07, "c": 17.177}, "sites": [["Ba", "4c", 0, 0, 0], ["Ba", "16l", 0.1806, 0.6806, 0.1412], ["Sn", "4a", 0, 0, 0.25], ["Sn", "8h", 0.3857, 0.8857, 0]], "relaxed_in": "r²SCAN", "starting_structure": "a calculated one from the Materials Project", "slab": {"atoms": 32, "thickness_A": 10.3, "surface_cell": {"a": 10.72, "b": 12.83, "gamma": 90.0}}}, "ground_state": {"method": "r²SCAN", "program": "dft", "energy_above_hull_meV_per_atom": 16, "magnetic_order": "none"}, "notes_on_the_results": {"notes": ["The slab has a gap of 0.11 eV, at whose middle the Fermi level is taken.", "Another cut of this face gives 0.49 J/m², as the mean of its two sides."]}, "run_times": {"this_property": ["The learned potential PET-OMat, first guess at the structure, which DFT may not use (16 atoms): 7 s on 4 vCPUs (AMD EPYC).", "The learned potential PET-OMat, screening and relaxations of candidate slabs, 3 runs (at most 112 atoms): from 41 s (1 face) to 7.1 min (14 faces) on 16 vCPUs, summing to 8.8 min.", "r²SCAN relaxation in a fixed cell, 6 runs (cell with vacuum): from 36 s (32 atoms, 16 k-points, 4 steps) to 3.5 min (64 atoms, 12 k-points, 5 steps) on 16 vCPUs (AMD EPYC), summing to 9.5 min.", "r²SCAN single point, 10 runs: from 33 s (32 atoms, 36 k-points, cell with vacuum) to 4.0 min (64 atoms, 24 k-points, cell with vacuum) on 16 vCPUs (AMD EPYC), summing to 15 min.", "r²SCAN single point with band energies (32 atoms, 30 k-points, bands at 12 k-points, cell with vacuum): 2.1 min on 16 vCPUs (AMD EPYC).", "Together these used 9.5 vCPU-hours.", "These runs were for 6 cuts of its faces together."]}}